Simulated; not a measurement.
{"property": "capture of carriers at a defect's level", "host": "Hf₀.₅Zr₀.₅O₂ in hafnia's polar orthorhombic form, with Hf and Zr in alternate (001) planes", "formula": "HfZrO4", "space_group": "Pc", "defect": "C on a site of O next to W on a site of Hf", "symbol": "C_O–W_Hf", "level": "(0/-1)", "lies_on": "site 1 of O's 4 kinds (1 Hf and 2 Zr at a mean 2.11 Å in the crystal)", "method": "Every value is calculated by DFT, and not measured, in our plane-wave PAW DFT code. Each is under its method's name: the screened hybrid HSE06; DD-r²SCAN, which is r²SCAN with a share of 1/ε∞ = 0.205 of unscreened exact exchange; the middle-range hybrid HISS; or plain r²SCAN, whose gap is too narrow. The cell has 144 sites, on r²SCAN's lattice, with one mean-value k-point and smooth cutoffs centred on 510 eV (HSE06 and HISS) and 540 eV (DD-r²SCAN and r²SCAN). Each charge's start came from a search of many sites, shapes and spins in r²SCAN and HSE06, on an earlier build. HSE06 relaxed those starts. To find two states that a downhill path joins, one charge's structure is then given the other charge and relaxed. Each method relaxed both states at those spins, and followed each along the line through the minima, with closed shells kept unpolarised. Lower electronic states were searched for at both minima's structures, and not at the other points. The points take a looser SCF tolerance than the default, which moved a test's energy by under 0.2 meV. Where the carrier leaves its orbital on the defect, the difference of the two curves is extended as a straight line. Levels have Kumagai and Oba's correction (Phys. Rev. B 89, 195205), and count from that method's own band edges. The ions beyond the cell are added, as a second vibration that a point charge displaces, to the relaxation energies, Huang–Rhys factors, light, barriers and cross-sections. Cross-sections follow Alkauskas, Yan and Van de Walle (Phys. Rev. B 90, 075202), on each method's anharmonic curves. All take HSE06's electron–phonon coupling with the bands within 26 meV of the edge, uncorrected for the cell's charge, and a point charge's Sommerfeld factor at HSE06's harmonic mean mass. That analysis is by our own code. There is no spin–orbit coupling, dispersion term, vibrational entropy or narrowing of the gap by vibrations.", "lab_check": {"result": "This kind missed most of the marks that were set before it was compared with measurements. Only its levels passed. The figures are HSE06's, mostly for Si, Ge and GaN, and no gate oxide or silicon nitride was checked.", "levels": "Passed in HSE06 and DD-r²SCAN, and missed in the other two. 55 of 57 were found, and missed by 0.13 eV on average (10% of the gap), and by up to 0.67. DD-r²SCAN's missed by 0.13, HISS's by 0.18 and r²SCAN's by 0.28. Differences within a host missed by 0.14 eV, which is 90% of their mean size, though those over 0.2 eV had the right sign in 93% of pairs. The only three in oxides (Ga₂O₃ and ZnO) were all about 0.4 eV too shallow (34 to 71% of their depth). HSE06's gaps of GaN and AlN are 8% too narrow, and the other hybrids' 5 to 16% too wide. Oxides' gaps may be further off.", "relaxation_energies": "Missed. 20 were too large by 0.17 eV on average (53% of the measured mean), as an offset and not a factor, and the other hybrids' were larger still. In GaN about 0.07 eV of that comes from how the measured ones are defined. Changes within a host were good to 28%, and those over 0.1 eV had the right sign in 96% of pairs. Ten phonon energies were 37% too low, largely as they leave out the ions beyond the cell.", "light": "Missed. All 16 energies were too low, by 0.45 eV on average (17%; DD-r²SCAN's missed by 12% and HISS's by 11%) and by up to 1.3 in ZnO, though changes over 0.2 eV within a host all had the right sign. Ten widths in GaN were within 11% on average, but their order was unreliable.", "cross_sections": "Missed badly. 30 of 44 got a value. The 16 that release under three times their relaxation energy were off by a median factor of 10, and by up to 10⁵. The other 14 were off by a median factor of about 6,000, and by up to 10¹⁰ or more, nearly all too low, as were all 7 at attractive centres.", "barriers": "Missed. The cross-sections' own had a value for only 11, which missed by 0.02 eV on average, or as much as their size. Of the 16 classical barriers on the curves, 8 were under 0.1 eV, and the rest were 0.12 to 2.3 eV. So a high barrier or a small cross-section here doesn't show that the real capture is slow."}, "known_error": "A random sample, of 69 levels of 25 defects, was repeated in HSE06 in a cell about twice as large, at one k-point. In gaps over 2 eV the levels moved by 0.3% of the gap on average, the relaxation energies by 1.5% of their mean and the barriers by 5% of theirs. In narrower gaps those were 1.3%, 7% and 27%, the last mostly in a few cases. Cross-sections typically moved under twofold, but at worst by over 10⁵ (in Ge). By the later, fuller set of those repeats, about one in nine distances between the minima, and one in seven Huang–Rhys factors, moved by 10% or more. Searching 26 crossings in all coordinates changed their barriers by about 20% of their mean, and lowered 5 by over 0.1 eV. In a small cell, VASP's HSE06 repeated 172 sums of the two relaxation energies to 0.3% of their mean in the wider gaps, and to 0.5% in the narrower. In one more it ended in another electronic state, and was 55% higher. A barrier that rests on an extended curve is rough. Searching 61 defects again, with three times the random moves, found a lower state at 7 of their 183 stable charges (4%).", "definitions": "Q is the mass-weighted distance along the straight line from the higher charge's minimum (x = 0) to the lower's (x = 1). A charge's relaxation energy is its energy at the other's structure above its own minimum. Its phonon energy is from the cell's curvature along Q about that minimum, and its Huang–Rhys factor counts the phonons in its relaxation. A barrier on the curves is the least classical energy at which the two states meet, with the carrier at its band's edge. Tunnelling or a crossing off the line can make a real activation energy far lower, and a repulsive centre's field adds to it. Marcus's is (released − λ)²/4λ, for the mean relaxation energy λ, where the two are within twofold. A capture is inverted if it releases more than the final charge's relaxation energy. Light's energies are vertical ones, between the level and that band's edge. They're given where they lie in the gap and both charges keep the carrier on the defect, and don't show that it glows. A width is at half height, for a Gaussian. It takes one vibration along the line for all those in the cell, and so is narrower than they would give wherever soft and stiff ones both take part. A cross-section is for direct capture by many phonons alone, into one final structure, and is the coefficient over √(3kT/m), with the density-of-states mass. It leaves out capture through excited or hydrogen-like states, other vibrations, Auger capture and light, so a real one can be far larger. The carrier is taken to be in its band, though many oxides trap holes by themselves. A host's atom between the sites, with an empty site beside it, has sometimes just swung aside by about 1 Å, with its bonds whole. A small v is a vacancy.", "notes_with_values_in_HSE06_unless_they_name_another_method": ["In this host HSE06 traps a hole with no defect, about 0.35 eV from its band's edge. So a defect binds one only by as much as its level is deeper than that.", "Some of these results are doubtful; see the notes after them."], "band_gap_eV": {"HSE06": 5.62, "DD-r²SCAN": 6.33, "HISS": 6.49, "r²SCAN": 4.47}, "level_above_valence_band_eV": {"HSE06": 3.87, "DD-r²SCAN": 4.17, "HISS": 4.37, "r²SCAN": 3.16}, "distance_between_the_minima_u½Å": {"HSE06": 1.82, "DD-r²SCAN": 1.83, "HISS": 1.76, "r²SCAN": 1.8}, "longest_move_of_an_atom_Å": {"HSE06": 0.18, "DD-r²SCAN": 0.18, "HISS": 0.17, "r²SCAN": 0.18}, "part_of_each_relaxation_energy_from_ions_beyond_the_cell_eV": 0.29, "states": [{"charge": 0, "net_spin_μB": 0, "structure_in_HSE06": "One C lies on a 3-fold site of O, with 1 W at 1.76 Å, 2 Zr at 2.17 to 2.28 Å and 5 O at 2.55 to 2.78 Å. One W lies 0.38 Å from a 7-fold site of Hf, with 1 C at 1.76 Å and 5 O at 1.90 to 2.40 Å. Those two atoms are 1.76 Å apart.", "relaxation_energy_eV": {"HSE06": 0.92, "DD-r²SCAN": 0.95, "HISS": 0.97, "r²SCAN": 0.86}, "phonon_energy_meV": {"HSE06": 41, "DD-r²SCAN": 42, "HISS": 44, "r²SCAN": 40}, "Huang_Rhys_factor": {"HSE06": 19.0, "DD-r²SCAN": 19.0, "HISS": 19.0, "r²SCAN": 18.0}}, {"charge": -1, "net_spin_μB": 1, "structure_in_HSE06": "One C lies on a 3-fold site of O, with 1 W at 1.79 Å, 2 Zr at 2.15 to 2.22 Å and 2 O at 2.59 to 2.73 Å. One W lies 0.36 Å from a 7-fold site of Hf, with 1 C at 1.79 Å and 5 O at 2.02 to 2.35 Å. Those two atoms are 1.79 Å apart.", "relaxation_energy_eV": {"HSE06": 0.95, "DD-r²SCAN": 0.99, "HISS": 1.01, "r²SCAN": 0.88}, "phonon_energy_meV": {"HSE06": 41, "DD-r²SCAN": 42, "HISS": 44, "r²SCAN": 39}, "Huang_Rhys_factor": {"HSE06": 20.0, "DD-r²SCAN": 20.0, "HISS": 20.0, "r²SCAN": 18.0}}], "electron_capture": {"reaction": "C_O–W_Hf(0) + e⁻ → C_O–W_Hf(-1)", "centre": "neutral", "energy_released_eV": {"HSE06": 1.75, "DD-r²SCAN": 2.16, "HISS": 2.12, "r²SCAN": 1.3}, "barrier_rests_on_an_extended_curve_in": "DD-r²SCAN and r²SCAN", "barrier_on_the_curves_eV": {"r²SCAN": 0.05}, "Marcus's_barrier_eV": {"HSE06": 0.18, "DD-r²SCAN": 0.37, "HISS": 0.32, "r²SCAN": 0.05}, "emitted_light_eV": {"HSE06": 0.8, "DD-r²SCAN": 1.17, "HISS": 1.11, "r²SCAN": 0.43}, "its_width_at_0_K_eV": {"HSE06": 0.53, "DD-r²SCAN": 0.54, "HISS": 0.56}, "absorbed_light_that_frees_the_carrier_eV": {"HSE06": 2.67, "DD-r²SCAN": 3.11, "HISS": 3.09, "r²SCAN": 2.17}, "direct_multiphonon_cross_section_at_300_K_cm²": {"HSE06": 5.8e-17, "DD-r²SCAN": 1.3e-18, "HISS": 3.5e-18, "r²SCAN": 7.8e-16}, "its_range_among_the_hybrids_in_decades": 1.6, "in_HSE06": {"coupling_eV_per_u½Å": 0.016, "coupling_taken_at": "C_O–W_Hf(-1)", "Sommerfeld_factor_at_300_K": 1.0, "coefficient_at_300_K_cm³_per_s": 5e-10, "cross_section_cm²": {"150 K": 4.1e-17, "450 K": 9.5e-17}, "its_activation_energy_near_300_K_eV": 0.03}}, "hole_capture": {"reaction": "C_O–W_Hf(-1) + h⁺ → C_O–W_Hf(0)", "centre": "attractive", "energy_released_eV": {"HSE06": 3.87, "DD-r²SCAN": 4.17, "HISS": 4.37, "r²SCAN": 3.16}, "barrier_on_the_curves_eV": {"HSE06": "over 2.5", "DD-r²SCAN": "over 2.5", "HISS": "over 2.5"}, "Marcus's_barrier_eV": {"HSE06": 2.31, "DD-r²SCAN": "over 2.5", "HISS": "over 2.5", "r²SCAN": 1.51}, "emitted_light_eV": {"HSE06": 2.95, "DD-r²SCAN": 3.22, "HISS": 3.4, "r²SCAN": 2.3}, "its_width_at_0_K_eV": {"HSE06": 0.51, "DD-r²SCAN": 0.52, "HISS": 0.53, "r²SCAN": 0.5}, "absorbed_light_that_frees_the_carrier_eV": {"HSE06": 4.82, "DD-r²SCAN": 5.16, "HISS": 5.38, "r²SCAN": 4.04}, "doubts_on_the_cross_section": "In HSE06 the capture releases over three times its relaxation energy, where one vibration gives far too little, and other routes usually take over. An attractive centre often captures much faster through its hydrogen-like states.", "direct_multiphonon_cross_section_at_300_K_cm²": {"HSE06": "under 1e-24", "DD-r²SCAN": "under 1e-24", "HISS": "under 1e-24", "r²SCAN": "under 1e-24"}, "in_HSE06": {"coupling_eV_per_u½Å": 0.0073, "coupling_taken_at": "C_O–W_Hf(0)", "Sommerfeld_factor_at_300_K": 9.0}}, "agreement_between_methods": {"the_level_lies": {"in the gap's upper half": "HSE06, DD-r²SCAN, HISS and r²SCAN"}, "the_lower_barrier_on_the_curves_is": {"the electron's": "HSE06, DD-r²SCAN, HISS and r²SCAN"}, "the_electron's_capture_is": {"inverted": "HSE06, DD-r²SCAN, HISS and r²SCAN"}, "the_hole's_capture_is": {"inverted": "HSE06, DD-r²SCAN, HISS and r²SCAN"}, "range_of_λ_among_the_hybrids_as_percent_of_its_mean": 6}, "atoms_in_HSE06": {"orbital_that_takes_the_carrier": "By Löwdin's projections at x = 0.5 and one k-point, which can make like atoms differ, it has 72% on W1 (mostly d), and 1% on the half of the atoms that is furthest from the defect.", "bonds_and_near_distances_that_change_most_Å_from_0_to_-1": ["Zr5–O1 2.296 → 2.148", "O1–W1 1.901 → 2.023", "Zr4–O3 2.403 → 2.307", "O2–W1 1.998 → 2.090", "O1–Hf1 2.243 → 2.169", "Zr3–O4 2.282 → 2.211"], "columns": "atom | place at x = 0, in Å from the defect's middle | move to x = 1, in Å | moments at x = 0 and 1, in μB | Bader charges likewise", "nearest_atoms": ["C1 | 0.17 0.40 0.77 | 0.02 -0.02 0.01 | 0.00 -0.05 | -1.30 -1.45", "W1 | -0.17 -0.40 -0.77 | 0.01 -0.03 0.00 | 0.00 0.83 | 2.55 2.27", "O1 | -1.22 0.89 -1.68 | -0.01 0.10 -0.06 | 0.00 0.04 | -1.29 -1.34", "O2 | 1.41 0.35 -1.73 | -0.03 0.11 -0.13 | 0.00 0.04 | -1.32 -1.35", "O3 | -1.64 -1.58 0.10 | -0.07 -0.02 0.05 | 0.00 0.03 | -1.35 -1.36", "O4 | 0.96 -1.96 0.21 | -0.03 -0.08 0.04 | 0.00 0.03 | -1.36 -1.36", "Zr1 | -0.71 2.21 1.57 | 0.01 -0.04 -0.02 | 0.00 -0.01 | 2.65 2.64", "Zr2 | 2.04 -0.64 1.56 | -0.03 -0.01 -0.02 | 0.00 0.01 | 2.67 2.65", "O5 | 0.74 -2.01 -2.29 | 0.00 0.02 0.01 | 0.00 0.01 | -1.37 -1.38", "O6 | 2.82 1.07 0.79 | 0.02 0.00 -0.01 | 0.00 0.00 | -1.36 -1.37", "Zr3 | -0.66 -2.96 1.47 | -0.01 0.01 0.00 | 0.00 0.01 | 2.74 2.74", "Zr4 | -3.31 -0.58 1.51 | 0.01 -0.02 -0.01 | 0.00 0.01 | 2.74 2.73", "Hf1 | -3.00 2.07 -0.99 | 0.04 -0.01 -0.02 | 0.00 0.01 | 2.78 2.77", "Zr5 | -0.64 2.06 -3.58 | 0.00 -0.03 0.05 | 0.00 0.01 | 2.74 2.74"]}, "curves_in_HSE06": {"columns": "x | Q in u½Å | the cell's energy in eV above its own minimum, of C_O–W_Hf(0) | of C_O–W_Hf(-1). Brackets mark a point that the curve leaves out, as one charge's electrons are changing their state there or before it, and a dash one that wasn't obtained.", "points": ["-1.87 | -3.39 | 2.616 | –", "-1.40 | -2.53 | 1.413 | –", "-0.93 | -1.69 | 0.612 | (2.317)", "-0.46 | -0.84 | 0.147 | 1.421", "0.00 | 0.00 | 0.000 | 0.665", "0.25 | 0.45 | 0.041 | 0.374", "0.50 | 0.91 | 0.162 | 0.166", "0.75 | 1.36 | 0.359 | 0.041", "1.00 | 1.82 | 0.631 | 0.000", "1.46 | 2.65 | 1.320 | 0.139", "1.95 | 3.55 | 2.326 | 0.600", "2.46 | 4.46 | 3.633 | 1.404", "2.98 | 5.40 | 5.307 | 2.609"]}, "host_crystal": {"primitive_cell_Å": ["0.0000 5.0511 0.0000", "-0.0077 0.0000 5.0781", "5.2654 0.0000 -0.0080"], "supercell_matrix": [[-2, 1, -1], [1, -2, -1], [-1, -2, 1]], "nearest_image_Å": 12.5, "means_over_directions_in_r²SCAN": {"optical_permittivity": 4.88, "static_permittivity": 23.6, "mean_longitudinal_optical_phonon_meV": 83}, "masses_of_one_band_and_valley_in_HSE06": {"electron": {"density_of_states": 1.8, "harmonic_mean": 1.8}, "hole": {"density_of_states": 2.5, "harmonic_mean": 1.7}}}, "notes_on_the_results": {"notes_with_values_in_HSE06_unless_they_name_another_method": ["This C_O–W_Hf(0) lies 0.29 eV above the lowest that was found at that charge, which lies on site 2 of O's 4 kinds (2 Hf and 1 Zr at a mean 2.11 Å in the crystal). The level between the two charges' lowest states, which needs a change of site, is at 4.16 eV from the valence band's edge."]}, "run_times": ["HSE06 relaxation and search for lower electronic states in our DFT code, 4 runs (144 atoms): 33 to 44 s each on one H100.", "HSE06 in our DFT code: both charges' relaxations, the points of both curves, and the searches for lower electronic states (144 atoms): 210 s on one H100.", "HSE06 relaxation of the perfect supercell, and band edges in the primitive cell, in our DFT code (144 atoms): 24 s on one H200.", "HSE06 electron–phonon couplings with the band edges in our DFT code (144 atoms): 142 s on one H100.", "DD-r²SCAN in our DFT code: both charges' relaxations, the points of both curves, and the searches for lower electronic states (144 atoms): 283 s on one H100.", "DD-r²SCAN relaxation of the perfect supercell, and band edges in the primitive cell, in our DFT code (144 atoms): 24 s on one H200.", "HISS in our DFT code: both charges' relaxations, the points of both curves, and the searches for lower electronic states (144 atoms): 294 s on one H100.", "HISS relaxation of the perfect supercell, and band edges in the primitive cell, in our DFT code (144 atoms): 34 s on one H200.", "r²SCAN in our DFT code: both charges' relaxations, the points of both curves, and the searches for lower electronic states (144 atoms): 1,246 s on 32 vCPUs (AMD EPYC 9755).", "r²SCAN relaxation of the perfect supercell, and band edges in the primitive cell, in our DFT code (144 atoms): 17 s on 32 vCPUs (AMD EPYC)."]}